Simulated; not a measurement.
{"formula": "LiCu3TiS4", "space_group": "P-43m", "property": "relaxed structure and ground state", "method": {"name": "r²SCANh", "program": "dft", "in_general": "The crystal is relaxed with density functional theory in a plane-wave PAW code, using r²SCANh, a hybrid of r²SCAN with a tenth of exact exchange, with spin. DFT starts from a learned potential's guess (PET-MAD or PET-OMat) where that lies near the starting structure, and from the starting structure too where the guess goes far. A few collinear magnetic orders are tried wherever a moment survives, and the relaxation keeps the starting symmetry unless such an order lowers it. All this is at 0 K, for perfectly ordered crystals, without zero-point energy, spin–orbit coupling, a Hubbard U or long-range dispersion forces. Here r²SCAN relaxes each crystal first and searches its magnetic orders. r²SCANh then relaxes it again on a coarser k-mesh, and its energy is corrected to the usual mesh by the change that r²SCAN shows between the two. That leaves an error of about 2 meV per atom in an insulator, and up to 20 in a metal. Where both functionals give a crystal no moments and a gap of over 0.15 eV, and r²SCAN shows that the coarser mesh displaces its structure, that is corrected in the same way."}, "values": {"volume_Å3_per_atom": 18.26, "density_g_per_cm3": 3.78, "band_gap_eV": 2.41, "least_direct_gap_eV": 2.84, "magnetic_order": "none"}, "structure": {"cell": {"a": 5.477}, "sites": [["Li", "1a", 0, 0, 0], ["Cu", "3c", 0, 0.5, 0.5], ["Ti", "1b", 0.5, 0.5, 0.5], ["S", "4e", 0.261, 0.261, 0.261]], "relaxed_in": "r²SCANh", "starting_structure": "a calculated one, made by putting other elements into a structure from the Materials Project or the Crystallography Open Database and relaxing it with the learned potential PET-OMat", "before_relaxation": {"space_group": "P-43m", "cell": {"a": 5.496}, "sites": [["Li", "1a", 0, 0, 0], ["Cu", "3c", 0, 0.5, 0.5], ["Ti", "1b", 0.5, 0.5, 0.5], ["S", "4e", 0.2599, 0.2599, 0.2599]]}}, "notes_on_the_results": {"notes": ["Relaxed LiCu₃TiS₄: space group P-43m, 9 atoms in the primitive cell, 18.26 Å³ per atom, 3.78 g/cm³", "Neighbours: Li has 4 S at 2.48 Å [LiS₄ tetrahedron]. Cu has 4 S at 2.34 Å and 2 Ti at 2.74 Å [CuS₄ tetrahedron, angles 105 to 112°]. Ti has 4 S at 2.27 Å and 6 Cu at 2.74 Å [TiS₄ tetrahedron]. S has 1 Ti at 2.27 Å, 3 Cu at 2.34 Å and 1 Li at 2.48 Å. The shortest Li–Cu distance is 3.87 Å and Cu–Cu 3.87 Å.", "Formation energy: −1.017 eV per atom, from bcc Li (space group Im-3m), fcc Cu (space group Fm-3m), hcp Ti (space group P6_3/mmc) and orthorhombic S₈ (space group Fddd).", "Magnetism: no moments.", "r²SCAN had relaxed the crystal to 18.23 Å³ per atom.", "Band gap (r²SCANh): 2.41 eV, indirect, from R to X. The least direct gap is 2.84 eV, at a point near k = (0.5, 0.5, 0.28). On this structure r²SCAN's gap is 1.73 eV, and its least direct gap is 2.14 eV. Here k is in the reciprocal axes of the conventional cell."]}, "run_times": {"this_calculation": ["The learned potential PET-MAD, first guess at the structure, which DFT may not use (9 atoms): 12 s on 4 vCPUs (AMD EPYC).", "r²SCAN single point, 4 runs (9 atoms): from 7 s (256 k-points) to 20 s (54 k-points, spin-polarised) on 4 vCPUs, summing to 51 s.", "r²SCAN relaxation (9 atoms, 54 k-points, 4 steps): 7 s on 4 vCPUs (AMD EPYC).", "r²SCANh relaxation (9 atoms, 32 k-points, 3 steps): 13 s on 16 vCPUs (AMD EPYC).", "r²SCAN single point with band energies, 3 runs (9 atoms, 54 k-points): from 9 s (bands at 14 k-points) to 19 s (bands at 56 k-points) on 4 vCPUs (AMD EPYC), summing to 45 s.", "r²SCANh single point with band energies (9 atoms, 54 k-points, bands at 4 k-points): 11 s on 16 vCPUs (AMD EPYC).", "Together these used 14 vCPU-minutes."]}}